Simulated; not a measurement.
{"formula": "Sr16Ti12O39", "space_group": "P1", "property": "band gap", "method": {"name": "HSE06, without phonons or spin–orbit coupling", "program": "dft", "known_error": "In our tests HSE06 left no gap in two magnets that are measured to have one of about 1 eV or more."}, "notes": ["The calculation keeps the crystal's symmetry, so it could miss a gap that needs orbitals or charges to order, or atoms to pair.", "The remaining notes are on the crystal's structure and ground state.", "r²SCAN+U can choose the wrong magnetic order, or give one to a crystal that really has none.", "A U can give moments to a compound with one d electron that really has none, as it does the metal SrVO₃, and VO₂, whose ions really pair."], "caution": "Some of these results are doubtful; see the notes after them.", "structure": {"cell": {"a": 7.85, "b": 8.761, "c": 14.344, "alpha": 79.44, "beta": 82.14, "gamma": 63.38}, "sites": [["Sr", "1a", 0, 0, 0], ["Sr", "1a", 0.031, 0.072, 0.7228], ["Sr", "1a", 0.0595, 0.1417, 0.4569], ["Sr", "1a", 0.1962, 0.4457, 0.266], ["Sr", "1a", 0.2253, 0.5146, 1.0001], ["Sr", "1a", 0.2636, 0.5809, 0.7229], ["Sr", "1a", 0.3023, 0.6422, 0.4576], ["Sr", "1a", 0.4515, 0.9355, 0.2658], ["Sr", "1a", 0.4827, -0.0001, 1.0001], ["Sr", "1a", 0.5179, 0.0717, 0.7233], ["Sr", "1a", 0.5518, 0.1405, 0.461], ["Sr", "1a", 0.7076, 0.4459, 0.2644], ["Sr", "1a", 0.7427, 0.5148, 0.9999], ["Sr", "1a", 0.7763, 0.5815, 0.7229], ["Sr", "1a", 0.807, 0.6463, 0.4575], ["Sr", "1a", 0.9622, 0.9365, 0.2656], ["Ti", "1a", 0.0952, 0.222, 0.141], ["Ti", "1a", 0.1296, 0.2913, 0.8641], ["Ti", "1a", 0.1639, 0.362, 0.5825], ["Ti", "1a", 0.345, 0.7216, 0.1413], ["Ti", "1a", 0.381, 0.7891, 0.8626], ["Ti", "1a", 0.416, 0.8586, 0.5808], ["Ti", "1a", 0.5926, 0.2179, 0.1572], ["Ti", "1a", 0.6314, 0.295, 0.8487], ["Ti", "1a", 0.6665, 0.364, 0.5737], ["Ti", "1a", 0.8449, 0.7226, 0.1413], ["Ti", "1a", 0.8786, 0.7941, 0.8626], ["Ti", "1a", 0.9143, 0.8649, 0.5807], ["O", "1a", 0.0045, 0.5439, 0.8596], ["O", "1a", 0.0383, 0.6118, 0.5878], ["O", "1a", 0.0786, 0.1868, 0.2808], ["O", "1a", 0.0951, 0.7224, 0.1402], ["O", "1a", 0.1117, 0.2573, 0.0003], ["O", "1a", 0.1299, 0.7918, 0.8617], ["O", "1a", 0.1484, 0.3258, 0.7253], ["O", "1a", 0.1645, 0.8605, 0.5856], ["O", "1a", 0.1797, 0.3971, 0.4437], ["O", "1a", 0.2232, 0.9652, 0.142], ["O", "1a", 0.2559, 0.0409, 0.8597], ["O", "1a", 0.2897, 0.1089, 0.5874], ["O", "1a", 0.3326, 0.6764, 0.2809], ["O", "1a", 0.3576, 0.2244, 0.1313], ["O", "1a", 0.3588, 0.7637, 0.001], ["O", "1a", 0.3846, 0.2893, 0.8718], ["O", "1a", 0.4044, 0.8126, 0.7248], ["O", "1a", 0.4154, 0.3613, 0.5832], ["O", "1a", 0.4298, 0.8984, 0.4427], ["O", "1a", 0.4747, 0.4675, 0.131], ["O", "1a", 0.5077, 0.5287, 0.877], ["O", "1a", 0.5408, 0.6101, 0.5815], ["O", "1a", 0.576, 0.1855, 0.2859], ["O", "1a", 0.5952, 0.7223, 0.1401], ["O", "1a", 0.6298, 0.7918, 0.8622], ["O", "1a", 0.6459, 0.3263, 0.7226], ["O", "1a", 0.6645, 0.8613, 0.5845], ["O", "1a", 0.6846, 0.398, 0.4398], ["O", "1a", 0.7178, 0.9817, 0.1307], ["O", "1a", 0.7484, 0.0473, 0.8772], ["O", "1a", 0.7894, 0.1137, 0.581], ["O", "1a", 0.8223, 0.6984, 0.2808], ["O", "1a", 0.8346, 0.2244, 0.132], ["O", "1a", 0.8663, 0.7501, 0.001], ["O", "1a", 0.8729, 0.2896, 0.8707], ["O", "1a", 0.8895, 0.84, 0.7248], ["O", "1a", 0.9137, 0.3613, 0.5851], ["O", "1a", 0.9357, 0.8932, 0.4427], ["O", "1a", 0.9669, 0.4784, 0.1422]], "relaxed_in": "r²SCAN+U (U = 1.4 eV on Ti)", "starting_structure": "a guess, made by putting other elements into another crystal's structure, and relaxing or resizing it with learned potentials"}, "values": {"band_gap_eV": 0.0, "sizes_of_the_largest_moments_within_atomic_spheres_μB": {"Ti": 0.53}}, "ground_state": {"method": "r²SCAN+U", "program": "dft", "energy_above_hull_meV_per_atom": 5, "band_gap_eV": 0.0, "magnetic_order": "ferrimagnetic"}, "notes_on_the_results": {"notes": ["Neither spin has a gap at the Fermi level in HSE06.", "HSE06's run for the gap ends with other moments than the ground state's: the net moment per formula unit goes from 0.68 to 0.00 μB.", "The remaining notes are on the crystal's structure and ground state.", "The lowest calculated mixture of competing phases rests on the fitted energy of Ti, with which that metal's compounds are usually off by 0.1 eV for each of its atoms, and seldom by over 0.3. Alloys and other metal-rich compounds of Ti are left out in r²SCAN+U, and one of them might lower the mixture.", "Against the structure on which the magnetic orders were first compared, the lowest one's relaxation shifts atoms by up to 0.05 Å.", "The ground state's Fermi level lies about 0.6 eV above a gap of about 2.3 eV, with 4 electrons between them for every 134 atoms.", "The crystal comes out as a metal with its U, which suits insulators: a U favours moments, and an order of charges or orbitals that would open a gap can be missed."]}, "run_times": {"this_property": ["HSE06 single point with band energies, 2 runs (134 atoms, 4 k-points, bands at 3 k-points, spin-polarised): 11 min each on 32 vCPUs (Intel Xeon).", "PBEsol+U single point, 2 runs (134 atoms, 2 k-points, spin-polarised): 35 to 36 s each on 16 vCPUs (AMD EPYC).", "PBEsol+U search for the lowest filling of the orbitals (134 atoms, 2 k-points, spin-polarised, light settings): 19 min on 16 vCPUs (Intel Xeon).", "Together these used 17 vCPU-hours."]}}